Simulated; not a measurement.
{"formula": "CsTlNiBr4", "space_group": "P2_1/m", "property": "magnetic ground state among collinear orders", "method": {"name": "r²SCAN+U+rVV10 (U = 2.4 eV on Ni)", "program": "dft", "known_error": "On oxides and halides with a U in our tests, it told rightly whether a magnet has a net moment or is an antiferromagnet in 158 of 184, missed measured ordered moments by 0.3 μB on average, and gave an order to 10 of 11 that really have none. Its competing phases and elements may have used any of our builds. Put on one zero, their energies agreed within 0.13 meV per atom in nine of ten, but about one magnetic run in fifty ended in another state."}, "notes": ["The moments are spins alone, and a site's is that within a sphere whose radius is about 0.4 of its atom's shortest bond.", "A label such as Br1 counts that element's sites, in the structure's order.", "The values with spin–orbit coupling rest on a further run, with no atom moved and the spins started along c. All the others leave it out.", "In our tests on five chlorides and bromides, the gap in r²SCAN with a U was up to 1.5 eV too narrow."], "caution": "Some of these results are doubtful; see the notes after them.", "structure": {"cell": {"a": 6.53, "b": 7.385, "c": 9.866, "beta": 102.27}, "sites": [["Cs", "2e", 0.2214, 0.25, 0.4146], ["Tl", "2e", 0.6541, 0.25, 0.9681], ["Ni", "2e", 0.1016, 0.25, 0.799], ["Br", "2e", 0.1795, 0.25, 0.0486], ["Br", "2e", 0.7782, 0.25, 0.6331], ["Br", "4f", 0.2921, -0.0065, 0.7427]], "relaxed_in": "r²SCAN+U+rVV10 (U = 2.4 eV on Ni)", "starting_structure": "a calculated one from the Alexandria database"}, "values": {"magnetic_order": "antiferromagnetic", "kind_of_order_is_decided_in_this_method": true, "net_moment_μB_per_formula_unit": 0.0, "site_moments_μB": {"Ni": [1.63, -1.63], "Br1": [0.03, -0.03], "Br2": [0.04, -0.04], "Br3": [0.05, -0.05]}, "with_spin_orbit": {"sizes_of_spin_moments_μB": {"Ni": 1.63}}, "without_it_on_the_same_k_points": {"sizes_of_spin_moments_μB": {"Ni": 1.63}}, "list_of_orders": [{"order": "the ground state's order (spins opposed in half of the Ni–Ni pairs at 5.78 Å, all at 6.53 Å and half at 6.85 Å)", "energy_meV_per_magnetic_atom": -3.6}, {"order": "spins opposed in half of the Ni–Ni pairs at 5.78 Å, none at 6.53 Å and half at 6.85 Å", "energy_meV_per_magnetic_atom": -3.5}, {"order": "spins opposed in all of the Ni–Ni pairs at 5.78 Å, all at 6.53 Å and none at 6.85 Å", "energy_meV_per_magnetic_atom": -0.2}, {"order": "spins opposed in all of the Ni–Ni pairs at 5.78 Å, all at 6.53 Å and all at 6.85 Å", "energy_meV_per_magnetic_atom": -0.1}, {"order": "parallel spins", "energy_meV_per_magnetic_atom": 0}]}, "ground_state": {"method": "r²SCAN+U+rVV10", "program": "dft", "energy_above_hull_meV_per_atom": 63}, "notes_on_the_results": {"notes": ["By their coarse meshes of k-points, the list's energies can be several meV off.", "Spins are opposed in half of the Ni–Ni pairs at 5.78 Å and in all at 6.53 Å. The spins form (1 1 −2) layers 1.9 Å apart, two up and two down.", "This is the lowest state found from 11 collinear starts. The list's distances and energies, per Ni, are from rougher runs with fewer k-points, on the structure relaxed from parallel spins. With the two compared states relaxed and with the full k-points, this state lies 3.7 meV per Ni below parallel spins. The list leaves out further states, from −0.1 up.", "The electrons with a U may settle in several states, and this is the lowest that a search found in this cell."]}}